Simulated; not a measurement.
{"property": "core-level binding energies and their shifts (XPS)", "surface": "α-cristobalite SiO₂(101) with 4.9 single silanols per nm²", "species": "What this step leaves on the surface.", "step": "Co-reactant's ligand exchange, on α-cristobalite SiO₂(101) with 4.9 single silanols per nm²: first Cu(hfac)₂ binds at O–H and loses hfac as Hhfac; and in this step HCOOH replaces the grafted group's hfac with O₂CH, releasing Hhfac", "equation": "O–Cu(hfac)* + HCOOH → O–Cu(O₂CH)* + Hhfac", "notation": "A star marks what is bound to the surface. The atoms before a grafted atom count the surface's hydrogens that its ligands have taken, and it may be bonded to more. hfac is hexafluoroacetylacetonato.", "molecules": ["Cu(hfac)₂, bis(hexafluoroacetylacetonato)copper", "HCOOH, formic acid", "Hhfac, hexafluoroacetylacetone (enol)"], "structure_from": "r²SCAN+rVV10 in our DFT code relaxed it, after a search with a learned potential. In that functional the step's energy is +0.46 eV, where a negative one is downhill. That doesn't show that the step occurs, and the product may have lower forms.", "series": ["Core levels after a step on α-cristobalite SiO₂(101) with 4.9 single silanols per nm²: first M(hfac)₂ binds at O–H and loses hfac as Hhfac; and in this step HCOOH replaces the grafted group's hfac with O₂CH, releasing Hhfac, changing the central atom M", "Core levels after a step on α-cristobalite SiO₂(101) with 4.9 single silanols per nm²: first CuL₂ binds at O–H and loses L as HL; and in this step HCOOH replaces the grafted group's L with O₂CH, releasing HL, changing the ligand L", "Core levels after a step on α-cristobalite SiO₂(101) with 4.9 single silanols per nm²: first Cu(hfac)₂ binds at O–H and loses hfac as Hhfac; and in this step HY replaces the grafted group's hfac with Y, releasing Hhfac, changing the molecule HY"], "slab": "The slab was cut from the bulk crystal, with two sheets of tetrahedra. Its lowest layers are held at the bulk's places, and their cut bonds are capped with H. Its top was annealed with the learned potential PET-MAD-S 1.6, and r²SCAN+rVV10 then chose among several forms. Here its cell has 66 O, 32 Si, 16 H, Cu and C in all, on 1.63 nm², which makes 0.61 of the added species per nm².", "definition": "A binding energy is the energy that takes one electron out of that atom's core shell, with the other electrons relaxed and the nuclei held, as in the main line of an X-ray photoelectron spectrum (XPS). It counts from the clean face's vacuum level, with the substrate's own lines held where they are on the clean face, as spectra are aligned in practice. A measured spectrum counts from the sample's Fermi level, and so lies several eV lower, so it's the distances between the lines here, the substrate's included, that compare with one. A shift is this line less the other, so that a positive one is a higher binding energy. Its initial-state part is the change in the depth of the shell's Kohn–Sham level without a hole, and its final-state part is the rest, which is negative where the hole is better screened. Satellites, multiplets and vibrations are left out.", "method": "Plane-wave PAW DFT in VASP 6.6.1, in r²SCAN, HSE06 and PBEsol, all on that one structure, with a cutoff of 450 eV, real-space projectors, Gaussian smearing of 0.05 eV, the Γ point, and the Coulomb kernel cut off across the vacuum. The PAW files are O, Si_GW, H, Cu and C. Each energy is the difference of two self-consistent total energies, with and without the hole (ΔSCF). The hole is spherical and has no spin, and the rest of the core is frozen. The runs are spin-polarised, with the total moment held at 1 μB. The electron leaves the slab. Our own classical correction turns the thin slab, with a hole in every cell, into a thick solid with one hole. It treats the hole as a charge in a layered dielectric (after Komsa and Pasquarello, Phys. Rev. Lett. 110, 095505, 2013), whose permittivity is the slab's own answer to a field in r²SCAN. With a hole the bands' fillings are held, with few or no empty bands, so VASP's warnings of too few bands and of their order are expected. The energy is minimised until a step gains under 3 meV, or for at most 21 steps (twice, if those still gain over 30), in PBEsol from the ground state's orbitals, and then in each other functional from the last one's. That aims at the state which grows out of the ground state, though where the hole pulls an empty level down, electrons can drift into it. Charges are Bader's, from critic2, and count the hole's own. They're only a rough guide to a shift, since a hole makes its atom's basin swell, and the border between two atoms of one element moves easily. So a species' gain of Bader electrons overstates what the hole draws from the slab, most of all where its atom is bonded to the surface. A bond here is a distance within about 0.4 Å of the sum of two covalent radii.", "scale": "The calculation gives only differences, so each functional is made to match one measured line of each element, which no shift depends on: Cu 2p3/2 at 932.7 eV from the Fermi level in copper (as given by the X-Ray Data Booklet), with HSE06 made to match r²SCAN on Cu(hfac)(vtms) gas instead; O 1s at 539.9 eV in H2O gas (as given by Ozaki et al., 2016); C 1s at 290.84 eV in CH4 gas (as given by Wang and Chong, 2025); Si 2p3/2 at 107.1 eV in SiH4 gas (our estimate from the 107.3 eV that Ozaki et al., 2016 give for Si 2p, which we take for the doublet's centre). ", "known_errors": "Our lab check was on OH, water and small molecules on oxides, half of them on TiO₂. r²SCAN missed 14 measured shifts between two lines of one element in one sample by 0.30 eV on average, or 11% of their mean size (HSE06 by 0.31 eV and PBEsol by 0.29 eV), and by 1.1 at most, and had the right sign in 14 of the 14 of 0.2 eV or more. It missed 4 distances between lines of unlike elements by 0.34 eV on average, or 0.16% (HSE06 by 0.26 eV and PBEsol by 0.53 eV), and by 0.5 at most. That met our own marks. It had no case like this one, with such a species on this sort of substrate, so these values' errors may be larger. A transition metal's own line in a compound is less sure: r²SCAN missed 6 measured shifts of Ti, Cr, Fe and Co between gases by 0.45 eV on average, or 18% (HSE06 by 0.30 eV). The scale of Cu is set in a metallic crystal, and carries over to other materials less well. On such scales r²SCAN's binding energies of gases were off from measurements by -0.1 to +0.1 eV for Sn, -1.2 to -0.3 eV for Ti, -1.1 to -0.3 eV for Cr, +0.3 to +0.4 eV for Fe and +0.2 to +0.9 eV for Co (at most 0.3%), and no other element was tested. A distance between such a line and another element's has that error too, and shifts between like compounds should be surer. On the molecules by which we chose the PAW files, r²SCAN's shifts differed on average from those of all-electron PySCF, whose whole core relaxes, by 0.09 eV for Cu (16%; 3 molecules; 0.10 eV in the final-state part alone), 0.03 eV for O (2%; 8 molecules; 0.05 eV in the final-state part alone), 0.05 eV for C (1%; 10 molecules; 0.03 eV in the final-state part alone) and 0.18 eV for Si (7%; 6 molecules; 0.11 eV in the final-state part alone). In tests on a few insulators and semiconductors, a line moved by 0.03 eV on average and 0.16 at most with the holes twice as far apart, at the same coverage (21 holes, in PBEsol); by 0.03 eV on average and 0.10 at most with a thicker slab (9 holes, in PBEsol); by 0.01 eV on average and 0.08 at most with a finer k-mesh (15 holes, in PBEsol); by 0.03 eV on average and 0.13 at most with a cutoff of 600 eV and exact projectors (9 holes, in r²SCAN). Between our thin slabs of one compound, the distance of the substrate's own lines from each other varies by up to about 0.4 eV (0.7 in SrTiO₃). No shift of a surface species from a free molecule was checked against measurements, and such a one also has the error of the face's vacuum level. The lines are for this coverage, and include the field of the species in the other cells. In three PBEsol tests outside metals, a quarter of the coverage moved a line by 0.14 to 0.37 eV, or 14 to 27% of the species' change to the vacuum level. A line also depends on its structure: bonds 0.02 Å shorter moved one molecule's Hf 4f by 0.22 eV.", "substrate": {"about": "Its own lines are of a hole on one atom near the clean slab's middle, which is only 4 Å under its outermost atoms, moved by their initial-state shifts to the mean of that element's atoms there.", "binding_energy_eV": {"Si 2p3/2": {"r²SCAN": 108.64, "HSE06": 108.69, "PBEsol": 108.4}, "O 1s": {"r²SCAN": 537.97, "HSE06": 537.95, "PBEsol": 537.94}}, "electronic_permittivity_in_the_slab's_middle_in_r²SCAN": 2.2, "change_of_the_vacuum_level_from_the_clean_face's_in_r²SCAN_eV": -0.24}, "lines": [{"line": "Cu 2p3/2", "atom": "Cu1", "which_is": "Cu in CHCuO2, bonded to 2 O and C, and to 2 O of the surface", "atoms_like_it_with_itself": 1, "bond_lengths_ang": {"O": [1.95, 2.01], "C": [2.3], "surface O": [1.85, 2.07]}, "height_over_the_clean_face's_outermost_heavy_atom_ang": 0.6, "doubt": "Its energy was slow to settle, probably as electrons drifted into a level that the hole pulls down. So every functional's value may include some or all of that transfer, and a measured line may be split, or lie higher. The atom has a moment, so its measured line is split by the hole's spin, and this is only about the mean of those parts.", "binding_energy_eV": {"r²SCAN": 940.06, "HSE06": 940.7, "PBEsol": 939.76}, "shifts": [{"from": "free Cu(hfac)(vtms)'s Cu bonded to 2 O and 2 C", "eV": {"r²SCAN": 0.39, "HSE06": 1.03, "PBEsol": 0.04}, "initial-state_part_in_r²SCAN_eV": 1.56, "final-state_part_in_r²SCAN_eV": -1.17}], "in_r²SCAN": {"bader_charge_without_and_with_the_hole_e": [1.17, 1.44], "species'_gain_of_bader_electrons_with_the_hole": 0.42, "moment_without_and_with_the_hole_muB": [0.65, 0.04], "correction_for_the_hole's_images_already_included_eV": 2.06}}, {"line": "O 1s", "atom": "O2", "which_is": "O in CHCuO2, bonded to C and Cu", "atoms_like_it_with_itself": 2, "bond_lengths_ang": {"C": [1.26], "Cu": [2.01]}, "height_over_the_clean_face's_outermost_heavy_atom_ang": 1.4, "binding_energy_eV": {"r²SCAN": 537.88, "HSE06": 537.87, "PBEsol": 537.89}, "shifts": [{"from": "the substrate's own line", "eV": {"r²SCAN": -0.1, "HSE06": -0.09, "PBEsol": -0.05}, "initial-state_part_in_r²SCAN_eV": 0.37, "final-state_part_in_r²SCAN_eV": -0.47}, {"from": "free HCOOH's O bonded to C", "eV": {"r²SCAN": -1.0, "HSE06": -1.01, "PBEsol": -1.07}, "initial-state_part_in_r²SCAN_eV": 0.85, "final-state_part_in_r²SCAN_eV": -1.85}], "in_r²SCAN": {"bader_charge_without_and_with_the_hole_e": [-1.13, -0.68], "species'_gain_of_bader_electrons_with_the_hole": 0.28, "moment_without_and_with_the_hole_muB": [0.13, 0.01], "correction_for_the_hole's_images_already_included_eV": 2.17}}, {"line": "C 1s", "atom": "C3", "which_is": "C in CHCuO2, bonded to H, 2 O and Cu", "atoms_like_it_with_itself": 1, "bond_lengths_ang": {"H": [1.09], "O": [1.26, 1.27], "Cu": [2.3]}, "height_over_the_clean_face's_outermost_heavy_atom_ang": 2.1, "doubt": "Its energy was slow to settle, probably as electrons drifted into a level that the hole pulls down. So every functional's value may include some or all of that transfer, and a measured line may be split, or lie higher. ", "binding_energy_eV": {"r²SCAN": 294.51, "HSE06": 294.8, "PBEsol": 294.28}, "shifts": [{"from": "free HCOOH's C bonded to H and 2 O", "eV": {"r²SCAN": -1.22, "HSE06": -1.12, "PBEsol": -1.3}, "initial-state_part_in_r²SCAN_eV": 0.33, "final-state_part_in_r²SCAN_eV": -1.55}], "in_r²SCAN": {"bader_charge_without_and_with_the_hole_e": [1.65, 0.48], "species'_gain_of_bader_electrons_with_the_hole": 0.27, "correction_for_the_hole's_images_already_included_eV": 2.19}}, {"line": "O 1s", "atom": "O4", "which_is": "surface O bonded to H and Si, and to Cu of the species", "atoms_like_it_with_itself": 1, "bond_lengths_ang": {"H": [0.96], "Si": [1.66], "species Cu": [2.07]}, "height_over_the_clean_face's_outermost_heavy_atom_ang": 0.1, "binding_energy_eV": {"r²SCAN": 539.59, "HSE06": 539.67, "PBEsol": 539.48}, "shifts": [{"from": "the substrate's own line", "eV": {"r²SCAN": 1.62, "HSE06": 1.72, "PBEsol": 1.54}, "initial-state_part_in_r²SCAN_eV": 1.37, "final-state_part_in_r²SCAN_eV": 0.25}], "in_r²SCAN": {"bader_charge_without_and_with_the_hole_e": [-1.48, -0.89], "correction_for_the_hole's_images_already_included_eV": 2.05}}, {"line": "O 1s", "atom": "O5", "which_is": "surface O bonded to Si, and to Cu of the species", "atoms_like_it_with_itself": 1, "bond_lengths_ang": {"Si": [1.6], "species Cu": [1.85]}, "height_over_the_clean_face's_outermost_heavy_atom_ang": -0.4, "binding_energy_eV": {"r²SCAN": 536.24, "HSE06": 536.25, "PBEsol": 536.31}, "shifts": [{"from": "the substrate's own line", "eV": {"r²SCAN": -1.74, "HSE06": -1.7, "PBEsol": -1.63}, "initial-state_part_in_r²SCAN_eV": -1.08, "final-state_part_in_r²SCAN_eV": -0.66}], "in_r²SCAN": {"bader_charge_without_and_with_the_hole_e": [-1.44, -0.83], "correction_for_the_hole's_images_already_included_eV": 2.03}}], "agreement_of_the_functionals": {"shifts_whose_sign_they_agree_on": 4, "shifts_whose_sign_they_disagree_on": 0, "other_shifts_within_0.1_eV_of_zero_in_one_or_more": 2, "their_mean_span": "0.26 eV, or 26% of the shifts' mean size"}, "clean_face's_top_atoms'_binding_energies_in_r²SCAN_eV": ["O bonded to H and Si, 0.3 Å deep: 538.52", "O bonded to 2 Si, 1.3 Å deep: 538.13", "O bonded to 2 Si, 1.9 Å deep: 538.04", "O bonded to 2 Si, 2.9 Å deep: 537.98"], "structure": {"about": "In Å, with z along the outward normal. The atoms with lines are numbered, and the rest of the species and the slab's nearest atoms follow.", "cell_ang": [[12.857, 0.0, 0.0], [-2.052, 12.692, 0.0], [0.0, 0.0, 21.0]], "atoms": ["Cu1 0.00 0.00 0.00", "O2 -0.75 -1.70 0.76", "C3 0.31 -1.76 1.44", "O4 1.67 1.08 -0.59", "O5 -1.35 0.74 -1.01", "O 1.14 -0.80 1.37", "H 0.51 -2.62 2.10", "H 2.39 0.70 -0.07", "Si -1.74 0.04 -2.40", "Si 2.01 1.71 -2.09", "H -1.72 3.04 -0.63", "O 0.67 2.52 -2.44", "O -1.27 1.05 -3.61", "O -0.93 -1.37 -2.56", "O 3.29 2.66 -1.97", "O 2.24 0.51 -3.14", "O -3.29 -0.36 -2.64", "O 2.08 -2.57 -0.91", "H 2.98 -2.47 -0.57", "Si -0.50 2.46 -3.57", "O -2.03 3.96 -0.68"]}, "run_times": ["the ground state of a slab in VASP, in PBEsol and then r²SCAN and then HSE06, with its answer to a field (116 atoms): 1,656 s on 16 vCPUs (AMD EPYC).", "a core hole of a slab in VASP, in PBEsol and then r²SCAN and then HSE06, 5 runs (116 atoms): 1,046 to 2,248 s each on 16 vCPUs (AMD EPYC, Intel Xeon)."]}